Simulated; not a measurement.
{"formula": "V2Co2GaSb", "space_group": "I-42d", "property": "Bader charges", "method": {"name": "r²SCAN, with Bader's analysis of the density", "program": "our DFT code", "known_error": "In our tests on over 100 crystals, our DFT code's and VASP's mean charges of an element differed by 0.01 e in the median, and by about 0.3 e at most, in perchlorates, where our DFT code's match a calculation with all the electrons."}, "notes": ["A Bader charge is not an oxidation state: in a salt it's usually smaller, and in an alloy it also counts how the atoms share the space.", "Our own script averages the atoms' charges, and gives any maximum of the density on a bond between two like atoms of a non-metal or metalloid to those atoms.", "The values leave out spin–orbit coupling.", "The remaining notes are on the crystal's structure and ground state.", "r²SCAN puts the magnetic metals Cr, Fe and Co too low in energy beside many of their compounds, so one that has been made can seem unstable, most of all where that element is among its competing phases.", "In an intermetallic compound, boride, carbide or silicide of a transition metal, the gap in r²SCAN can be too wide as well as too narrow."], "values": {"mean_charges_e": {"V": 1.09, "Co": -0.95, "Ga": -0.03, "Sb": -0.25}, "mean_basin_volumes_Å3": {"V": 11.0, "Co": 14.9, "Ga": 15.6, "Sb": 21.6}}, "structure": {"cell": {"a": 5.632, "c": 11.236}, "sites": [["V", "8c", 0, 0, 0.2418], ["Co", "8d", 0.2421, 0.25, 0.125], ["Ga", "4a", 0, 0, 0], ["Sb", "4b", 0, 0, 0.5]], "relaxed_in": "r²SCAN", "starting_structure": "a calculated one from the Open Quantum Materials Database"}, "ground_state": {"method": "r²SCAN", "program": "our DFT code", "energy_above_hull_meV_per_atom": 82, "magnetic_order": "none"}, "run_times": {"this_property": ["Our DFT code, r²SCAN single point with Bader charges (12 atoms, 200 k-points): 37 s on 4 vCPUs (AMD EPYC)."]}}